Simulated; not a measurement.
{"formula": "BaFeF5", "space_group": "P2_1/c", "property": "relaxed structure and formation energy", "method": {"name": "r²SCAN+U (U = 2.5 eV on Fe)", "program": "dft", "known_error": "On oxides and halides with a U in our tests, it missed measured formation enthalpies by 0.03 eV per atom and volumes by 1% on average. Its competing phases and elements may have used any of our builds. Put on one zero, their energies agreed within 0.13 meV per atom in nine of ten, but about one magnetic run in fifty ended in another state."}, "notes": ["A learned potential took the relaxation's first steps, and DFT finished it. No distortion of lower symmetry was looked for, except any that an order of spins or orbitals brings, so the crystal may be unstable against one.", "The hull is built from a list of measured and predicted phases of these elements, in the same method. Most of those were relaxed by a learned potential and then loosely by DFT, which in a few left the potential's cell as it was.", "The energies of the metals with a U, and of O₂, F₂ and Cl₂, each have a shift that is fitted to measured formation enthalpies.", "In our tests on fluorides of Cr and Co, the method favoured the metal's higher valence by about 0.2 eV per metal atom, which bears on the energy above the hull.", "A label such as Ba1 counts that element's sites, in the structure's order.", "The formation energy is relative to bcc Ba, Fe's fitted energy and F₂'s fitted energy.", "In our tests on five chlorides and bromides, the gap in r²SCAN with a U was up to 1.5 eV too narrow. We have tested no fluoride, whose gap may be several eV too narrow.", "r²SCAN+U can choose the wrong magnetic order, or give one to a crystal that really has none."], "values": {"formation_energy_eV_per_atom": -3.359, "energy_above_hull_meV_per_atom": 0, "band_gap_eV": 3.79, "gap_is_direct": true, "least_direct_gap_eV": 3.79, "density_g_per_cm3": 4.46, "volume_Å3_per_atom": 15.31, "magnetic_order": "ferrimagnetic", "kind_of_order_is_decided_in_this_method": true, "net_moment_μB_per_formula_unit": 0.0, "dimensions_of_bonding": 3, "is_polar": false, "nearest_neighbours_Å": {"Fe–F": 1.9, "Ba–F": 2.65}, "neighbours": {"Ba1": "10 F (9 at 2.69 to 2.84 and 1 at 3.22 Å) [1 more F at 3.50 Å]", "Ba2": "10 F at 2.65 to 3.08 Å", "Fe1 and Fe2": "6 F at 1.90 to 2.03 Å [FeF₆ octahedron, angles 81 to 102°]", "F1, F2, F5, F6, F8 and F10": "1 Fe at 1.90 to 1.92 Å and 2 Ba at 2.65 to 2.84 Å", "F3": "1 Fe at 1.97 Å and 3 Ba (1 at 2.73, 1 at 2.81 and 1 at 2.84 Å)", "F4": "1 Fe at 1.94 Å and 3 Ba (1 at 2.70, 1 at 2.85 and 1 at 3.22 Å)", "F7 and F9": "2 Fe at 1.95 to 2.03 Å (140 to 144° apart) and 1 Ba at 2.78 to 3.08 Å"}, "shortest_distances_of_other_pairs_Å": {"Ba–Fe": 3.52, "Fe–Fe": 3.72}, "lowest_mixture_of_other_formulas": [{"formula": "Ba5Fe3F19", "space_group": "I4/m", "share_of_atoms": 0.551, "formation_energy_eV_per_atom": -3.545, "structure_is_by_analogy": true}, {"formula": "BaFe2F8", "space_group": "C2", "share_of_atoms": 0.449, "formation_energy_eV_per_atom": -3.092, "structure_is_by_analogy": true}], "energy_above_that_mixture_meV_per_atom": -17}, "measured": ["Measured at an unlisted temperature: a = 9.532 Å, b = 7.901 Å, c = 14.412 Å and β = 127.87° (European Journal of Solid State and Inorganic Chemistry 32, 15, 1995; COD 1000122). The relaxed volume is 0.1% larger. In the measured cell, the relaxed fractional coordinates put every atom within 0.05 Å of its measured place.", "Measured on BaFeF5 (phase not stated): density 4.31 g/cm³ (298 K, given as specific gravity).", "Measured on BaFeF5 (phase not stated): density 4.49 g/cm³ (tetragonal, directly measured density).", "Measured on BaFeF5 (phase not stated): density 4.52 g/cm³ (tetragonal, calculated from X-ray cell, X-ray density).", "Measured: volume 15.30 Å³/atom (diffraction)."], "structure": {"cell": {"a": 9.549, "b": 7.926, "c": 14.385, "beta": 128.03}, "sites": [["Ba", "4e", 0.1668, 0.2133, 0.3547], ["Ba", "4e", 0.2747, 0.7158, 0.5448], ["Fe", "4e", 0.2877, 0.2074, 0.6595], ["Fe", "4e", 0.3099, 0.6914, 0.3156], ["F", "4e", 0.0674, 0.2142, 0.6339], ["F", "4e", 0.1221, 0.7239, 0.1507], ["F", "4e", 0.155, 0.5558, 0.333], ["F", "4e", 0.2144, 0.6202, 0.8467], ["F", "4e", 0.2296, 0.0464, 0.5418], ["F", "4e", 0.2288, 0.1156, 0.0508], ["F", "4e", 0.3768, 0.0206, 0.7807], ["F", "4e", 0.3888, 0.1553, 0.2969], ["F", "4e", 0.4623, 0.6957, 0.7877], ["F", "4e", 0.4963, 0.6845, 0.4816]], "relaxed_in": "r²SCAN+U (U = 2.5 eV on Fe)", "before_relaxation": {"source": "a measured one from the Crystallography Open Database", "space_group": "P2_1/c", "cell": {"a": 9.532, "b": 7.901, "c": 14.412, "beta": 127.87}, "sites": [["Ba", "4e", 0.1696, 0.2153, 0.3561], ["Ba", "4e", 0.2695, 0.7162, 0.5436], ["Fe", "4e", 0.2901, 0.2064, 0.6604], ["Fe", "4e", 0.3095, 0.6941, 0.3157], ["F", "4e", 0.0707, 0.2152, 0.6351], ["F", "4e", 0.1219, 0.7273, 0.1526], ["F", "4e", 0.1548, 0.5592, 0.3328], ["F", "4e", 0.217, 0.6169, 0.8476], ["F", "4e", 0.2284, 0.0476, 0.5419], ["F", "4e", 0.2309, 0.115, 0.0536], ["F", "4e", 0.3743, 0.0179, 0.779], ["F", "4e", 0.3917, 0.1577, 0.2979], ["F", "4e", 0.4619, 0.6928, 0.7881], ["F", "4e", 0.494, 0.6847, 0.4799]]}}, "notes_on_the_results": {"notes": ["Through its 10 F, Ba1 shares faces with 1 Ba and 1 Fe, edges with 5 Ba and 2 Fe, and corners with 1 Ba and 3 Fe. Through its 10 F, Ba2 shares faces with 1 Ba and 2 Fe, edges with 3 Ba and 1 Fe, and corners with 1 Ba and 4 Fe. Through its 6 F, Fe1 shares a face with 1 Ba, edges with 2 Ba, and corners with 3 Ba and 2 Fe (Fe–F–Fe 140 to 144°). Through its 6 F, Fe2 shares faces with 2 Ba, an edge with 1 Ba, and corners with 4 Ba and 2 Fe (Fe–F–Fe 140 to 144°).", "Another structure of this formula, one built by analogy with a form of BaMnF₅, in space group P2_12_12_1, lies 1 meV per atom above the crystal, which counts as a tie, and its volume is about 7% smaller.", "The relaxed crystal is itself among the listed phases, one from the Materials Project, and the Materials Project or the COD lists a sample in its space group.", "Its opposed Fe moments are equal, as in an antiferromagnet, and it counts as ferrimagnetic only because no symmetry relates their sites.", "Occupations of the d shells' natural orbitals, out of 1 for each spin, with U = 2.5 eV on Fe: Fe1, majority 0.99 × 5 and minority 0.21, 0.19, 0.09, 0.08 × 2; Fe2, majority 1.00, 0.99 × 4 and minority 0.22, 0.19, 0.08 × 2, 0.07.", "The band gap is direct, at Γ. Both edges of the gap belong to the spin of the positive moments."]}, "run_times": {"relaxation_and_ground_state": ["The learned potential PET-OMat, first guess at the structure, which DFT may not use (56 atoms): 15 s on 4 vCPUs (AMD EPYC).", "r²SCAN+U single point, 60 runs: from 14 s (56 atoms, 12 k-points, light settings) to 1.8 min (56 atoms, 48 k-points, spin-polarised) on 16 vCPUs (AMD EPYC), summing to 33 min.", "r²SCAN+U relaxation, 3 runs (56 atoms, 12 k-points, spin-polarised, 5 steps): 41 to 53 s each on 16 vCPUs (AMD EPYC), summing to 2.2 min.", "r²SCAN+U single point with band energies, 2 runs (56 atoms, 48 k-points, spin-polarised): 82 s (bands at 13 k-points) and 2.3 min (bands at 60 k-points) on 16 vCPUs (AMD EPYC).", "Together these used 10 vCPU-hours."]}}